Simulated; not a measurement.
{"formula": "Sb2Se3", "space_group": "Pnma", "property": "a dopant's or impurity's charge states, levels and formation energy", "of": {"defect": "Ba on Sb's site", "site": ["Sb", "4c", 0.0304, 0.25, 0.171]}, "series": ["Guests on Sb's site in Sb2Se3 (Pnma)", "Ba on Sb's site in different crystals"], "results": {"r²SCAN+rVV10": {"method": {"name": "r²SCAN+rVV10 supercell at one k-point, searched from several starting structures in PBEsol, corrected for its size, and set against HSE06's band edges, with the energies of the states that are stable or nearly so from a larger supercell of 120 atoms at four k-points", "program": "VASP 6.6.1 for the supercells and the alignment of the band edges, and our DFT code for the host's permittivities, gap in HSE06 and competing phases, with our own scripts for the search, the relaxations and the size correction", "known_error": "As it's run here, 23 levels of single acceptors were 0.20 eV from measured ones on average, or 48% of their mean depth, and mostly too deep. It gave no value for 1 more, which may be the harder ones. The tests of the method as it's run here weren't blind: the calculation, and our rules for which values count, were refined after results on those cases had been seen, though nothing was fitted to them. With earlier builds and no larger supercell, a blind test missed our pass mark on 15 acceptors, whose depths were 0.20 eV from measured ones on average (75% of the mean depth), and mostly too large. Formation energies were checked only for 8 interstitial 3d metals in Si, and were 0.43 eV (16%) from measured ones on average, and mostly too low.", "formation_energies": "They are VASP's, all lowered by 0.01 eV, which is our DFT code's difference from it on single points at a charge of −1, each with its own elements. That is because VASP's PAW files here are lighter."}, "values": {"host_band_gap_in_HSE06_eV": 1.41, "stable_charges": [1, -1], "transition_levels": [{"charges": "+1/-1", "above_valence_band_eV": 0.28, "below_conduction_band_eV": 1.14}], "formation_energy_with_fermi_level_at_valence_band_top_eV": {"+1": 0.68, "-1": 1.23}, "formation_energy_with_fermi_level_in_mid_gap_eV": 0.53, "growth_for_these_energies": {"favours_the_defect": "most", "chemical_potentials_from_elements_at_0_K_eV": {"Ba": -5.14, "Sb": -0.71}, "in_equilibrium_with": ["solid SbSe₂ (structure by analogy)", "solid BaSb₂Se₄ from the Materials Project"]}}, "bader_charges": {"method": "Bader's partition of r²SCAN+rVV10's density in our DFT code, on VASP's structures and spins, in units of e. They are usually much smaller than formal charges.", "by_the_cell's_charge": {"+1": {"guest": 1.42, "atom_that_it_replaces": 1.01, "nearest_neighbours": [{"element": "Se", "count": 7, "mean_charge": -0.67, "in_the_perfect_crystal": -0.67}]}, "−1": {"guest": 1.42, "atom_that_it_replaces": 1.01, "nearest_neighbours": [{"element": "Se", "count": 7, "mean_charge": -0.79, "in_the_perfect_crystal": -0.67}]}}}, "second_code": {"method": "Our DFT code repeated the stable states in r²SCAN+rVV10 as single points on VASP's structures and spins, with its own PAW files and its own energies of the elements. It then searched each for a lower electronic state, with the spin free and the atoms held. The structures, the band edges, any change in a larger supercell and any hydrogen-like estimate are taken from the first calculation, so those aren't checked.", "levels_above_valence_band": {"(+1/−1)": {"VASP_eV": 0.28, "dft_eV": 0.29, "difference_as_percent_of_the_gap": 0.9}}, "formation_energy_from_the_elements_in_mid_gap": {"VASP_eV": -3.9, "dft_eV": -3.91, "difference_as_percent": -0.2}, "search_by_charge": {"+1": "It found no state more than 0.05 eV lower.", "−1": "It found no state more than 0.05 eV lower."}}}, "HSE06": {"method": {"name": "HSE06 supercell at one k-point, with the atoms relaxed from where r²SCAN+rVV10 left them after a search in PBEsol, and corrected for its size, with r²SCAN+rVV10's changes of energy in a larger supercell of 120 atoms at four k-points", "program": "Our DFT code, after the semilocal runs in VASP 6.6.1, with our own scripts for the search, the relaxations and the size correction", "known_error": "As it's run here, 22 levels of single acceptors were 0.12 eV from measured ones on average, or 29% of their mean depth. It gave no value for 2 more, which may be the harder ones. The tests of the method as it's run here weren't blind: the calculation, and our rules for which values count, were refined after results on those cases had been seen, though nothing was fitted to them."}, "values": {"host_band_gap_eV": 1.44, "stable_charges": [1, -1], "transition_levels": [{"charges": "+1/-1", "above_valence_band_eV": 0.36, "below_conduction_band_eV": 1.08}]}}, "DD-RSH-CAM": {"method": {"name": "DD-RSH-CAM supercell at one k-point, with the atoms relaxed from where r²SCAN+rVV10 left them after a search in PBEsol, and corrected for its size, with r²SCAN+rVV10's changes of energy in a larger supercell of 120 atoms at four k-points", "program": "Our DFT code, after the semilocal runs in VASP 6.6.1, with our own scripts for the search, the relaxations and the size correction", "known_error": "As it's run here, 20 levels of single acceptors were 0.53 eV from measured ones on average, or 122% of their mean depth, and mostly too deep. We count that as a miss. It gave no value for 4 more, which may be the harder ones. The tests of the method as it's run here weren't blind: the calculation, and our rules for which values count, were refined after results on those cases had been seen, though nothing was fitted to them."}, "values": {"host_band_gap_eV": 1.37, "stable_charges": [1, -1], "transition_levels": [{"charges": "+1/-1", "above_valence_band_eV": 0.32, "below_conduction_band_eV": 1.05}]}}}, "agreement": "The functionals r²SCAN+rVV10, HSE06 and DD-RSH-CAM agree that this defect can turn positive (a donor level) or negative (an acceptor level), and that it is stable at a charge of +1 and −1. A level counts here however deep it is, and needn't dope the crystal. The one level that can be compared is (+1/−1): r²SCAN+rVV10, HSE06 and DD-RSH-CAM put it 20%, 25% and 23% of the way up their gaps, and differ by 5% of the gap. These results aren't independent: the hybrids start from r²SCAN+rVV10's structures and spins, or from each other's, and try no other charge, and r²SCAN+rVV10 takes HSE06's band edges.", "formation_energy_from_the_elements_in_mid_gap": {"about": "The guest comes from its element at 0 K, and any atom that it replaces returns to its own, so no compound limits their chemical potentials. The Fermi level is in the middle of HSE06's gap, and each method has its own lowest charge there. The elements have r²SCAN's structures and magnetic orders in each method, but for weak moments and moves worth under 0.05 eV, and any change that r²SCAN found in a larger supercell is added in each. Unless it's noted otherwise, the r²SCAN and rev-vdW-DF2 values are VASP's, shifted by our DFT code's difference from it on single points in r²SCAN. The HSE06 value comes from the same code and supercells as its levels, with no dispersion forces. The rev-vdW-DF2 value comes from single points in VASP on r²SCAN's structures and spins, at each charge within 0.5 eV of the lowest in r²SCAN. HSE06's and rev-vdW-DF2's formation energies haven't been checked against measurements.", "r²SCAN+rVV10": {"program": "VASP, shifted towards our DFT code", "charge": -1, "energy_eV": -3.91}, "HSE06": {"program": "our DFT code", "charge": -1, "energy_eV": -3.66, "by_charge_with_fermi_level_at_valence_band_top_eV": {"+1": -3.66, "−1": -2.94}}, "rev-vdW-DF2": {"program": "VASP, shifted towards our DFT code", "charge": -1, "energy_eV": -3.42}, "agreement": {"on_the_sign": "they agree", "spread_eV": 0.49, "spread_as_percent_of_the_mean_size": 13}}, "explaining_quantities": {"about": "These are for the first supercell, and the charges that came out stable, except those whose energy is only an estimate. Each functional relaxes from the last one's structure, and stops once it's predicted to gain under 8 meV more (16 in r²SCAN, after its first step), so distances may be a few hundredths of an Å off its own minimum, or still the last one's. One k-point can split bonds that should be equal, by as much as 6% for a soft centre in a narrow gap, and so a splitting of that size doesn't show a real distortion. A guest's move off its site may be false too. Orbitals are Kohn–Sham ones at the supercell's one k-point, which misses the band edges, and count from that functional's own valence-band top with no correction for the cell's charge, so they aren't transition levels. The nearest atoms needn't all be bonded.", "host_band_edges_on_r²SCAN+rVV10's_structure_with_the_mean_potentials_aligned": {"r²SCAN+rVV10": {"valence_band_top_eV": 0.0, "conduction_band_bottom_eV": 1.09}, "HSE06": {"valence_band_top_eV": -0.21, "conduction_band_bottom_eV": 1.21}}, "host_static_permittivity_in_r²SCAN_principal_values": [12.8, 101.4, 108.6], "r²SCAN+rVV10": {"moments_and_shares": "within VASP's atomic spheres", "nearest_atoms_of_the_replaced_atom_Å": {"Se": [2.67, 2.68, 2.69, 3.2, 3.22, 3.25]}, "by_charge": {"+1": {"nearest_atoms_Å": {"Se": [3.13, 3.14, 3.17, 3.22, 3.22, 3.24, 3.24]}, "guest_off_its_site_Å": 0.73, "largest_move_of_a_host_atom_Å": 0.84, "the_cell's_moment_μB": 0, "highest_filled_orbital": {"eV": -0.12, "percent_on_the_guest": 0}, "lowest_empty_orbital": {"eV": 1.16, "percent_on_the_guest": 0}}, "-1": {"nearest_atoms_Å": {"Se": [3.15, 3.19, 3.2, 3.21, 3.22, 3.23, 3.4]}, "guest_off_its_site_Å": 0.49, "largest_move_of_a_host_atom_Å": 0.3, "the_cell's_moment_μB": 0, "highest_filled_orbital": {"eV": -0.06, "percent_on_the_guest": 0}, "lowest_empty_orbital": {"eV": 1.4, "percent_on_the_guest": 0}}}}, "HSE06": {"moments_and_shares": "Hirshfeld's and Voronoi's, in our DFT code", "nearest_atoms_of_the_replaced_atom_Å": {"Se": [2.64, 2.66, 2.67, 3.21, 3.25, 3.26]}, "by_charge": {"+1": {"nearest_atoms_Å": {"Se": [3.14, 3.15, 3.17, 3.22, 3.22, 3.24, 3.26]}, "guest_off_its_site_Å": 0.75, "largest_move_of_a_host_atom_Å": 0.89, "the_cell's_moment_μB": 0, "highest_filled_orbital": {"eV": -0.12, "percent_on_the_guest": 0}, "lowest_empty_orbital": {"eV": 1.64, "percent_on_the_guest": 1}}, "-1": {"nearest_atoms_Å": {"Se": [3.16, 3.2, 3.2, 3.2, 3.22, 3.22, 3.42]}, "guest_off_its_site_Å": 0.53, "largest_move_of_a_host_atom_Å": 0.31, "the_cell's_moment_μB": 0, "highest_filled_orbital": {"eV": -0.06, "percent_on_the_guest": 0}, "lowest_empty_orbital": {"eV": 1.79, "percent_on_the_guest": 0}}}}, "DD-RSH-CAM": {"moments_and_shares": "Hirshfeld's and Voronoi's, in our DFT code", "nearest_atoms_of_the_replaced_atom_Å": {"Se": [2.66, 2.67, 2.68, 3.21, 3.25, 3.25]}, "by_charge": {"+1": {"nearest_atoms_Å": {"Se": [3.15, 3.16, 3.16, 3.22, 3.22, 3.24, 3.26]}, "guest_off_its_site_Å": 0.73, "largest_move_of_a_host_atom_Å": 0.89, "the_cell's_moment_μB": 0, "highest_filled_orbital": {"eV": -0.13, "percent_on_the_guest": 0}, "lowest_empty_orbital": {"eV": 1.54, "percent_on_the_guest": 1}}, "-1": {"nearest_atoms_Å": {"Se": [3.16, 3.21, 3.21, 3.21, 3.23, 3.23, 3.44]}, "guest_off_its_site_Å": 0.51, "largest_move_of_a_host_atom_Å": 0.32, "the_cell's_moment_μB": 0, "highest_filled_orbital": {"eV": -0.07, "percent_on_the_guest": 0}, "lowest_empty_orbital": {"eV": 1.71, "percent_on_the_guest": 0}}}}}, "structure": {"host": {"relaxed_in": "r²SCAN+rVV10", "relaxed_by": "our DFT code", "cell": {"a": 12.011, "b": 3.989, "c": 11.609}, "sites": [["Sb", "4c", 0.0304, 0.25, 0.171], ["Sb", "4c", 0.3552, 0.25, 0.9615], ["Se", "4c", 0.0531, 0.25, 0.6286], ["Se", "4c", 0.2104, 0.25, 0.3061], ["Se", "4c", 0.3721, 0.25, 0.5542]], "starting_structure": "a measured one from the Crystallography Open Database"}, "defect_in_r²SCAN+rVV10": {"supercell_vectors_Å": [[0.0, 0.0, -11.609], [0.0, -11.966, 0.0], [-12.011, 0.0, 0.0]], "the_16_nearest_atoms_from_the_guest_by_charge_Å": {"+1": [["Se", -1.26, -0.1, -2.87], ["Se", -0.36, 1.93, 2.44], ["Se", 2.23, -2.06, -0.92], ["Se", -0.29, -2.17, 2.36], ["Se", 1.91, 2.08, -1.55], ["Se", -3.23, -0.14, 0.14], ["Se", 2.98, -0.81, 0.99], ["Sb", 0.72, 3.9, -0.14], ["Sb", 0.72, -4.16, 0.16], ["Sb", 0.09, 1.93, -3.89], ["Sb", 2.14, -2.22, 3.29], ["Sb", 1.98, 2.03, 3.53], ["Sb", -1.44, -0.05, 4.3], ["Sb", 0.05, -2.08, -4.21], ["Sb", -3.98, 1.88, -1.67], ["Sb", -3.86, -2.15, -1.69]], "-1": [["Se", -1.49, 0.04, -2.78], ["Se", -0.49, -1.99, 2.44], ["Se", 2.75, 0.02, 1.64], ["Se", 1.75, 2.22, -1.53], ["Se", -0.48, 2.05, 2.44], ["Se", 1.76, -2.23, -1.55], ["Se", -3.39, 0.03, 0.24], ["Sb", 0.54, -4.0, -0.12], ["Sb", 0.55, 4.0, -0.1], ["Sb", 1.95, -1.93, 3.35], ["Sb", 1.96, 1.95, 3.36], ["Sb", -0.16, -1.99, -3.97], ["Sb", -0.18, 2.09, -3.95], ["Sb", -1.57, 0.05, 4.32], ["Sb", -4.13, -1.98, -1.56], ["Sb", -4.14, 2.06, -1.56]]}}}, "notes": {"on all the methods": ["Charges from +1 to −1 were calculated, in a supercell of 60 atoms whose images lie 11.6 Å apart. There, at one mean-value k-point, away from Γ, VASP relaxed 53 defect structures with PBEsol, and then, with r²SCAN+rVV10, the best at each charge that the defect held. A relaxation stops, often at its first step in the second functional, once it is predicted to gain under 4 meV more in the first or 8 meV in the second (16 after its first step), and that gain is counted. One that runs out of steps may have up to 50 meV left. The size correction (after Kumagai and Oba) uses a static permittivity of 13 to 109 by axis. Of the structures in PBEsol, 16 began from random distortions on the reported site, at charges of +1 and −1, and nine of these came to no usable end. Where PBEsol left other forms near the best there, the lowest few were relaxed in r²SCAN+rVV10 too. That stage found no clearly lower state that is counted. Each of two sites of Sb had its own search through the charges. The numbers here are for the site Sb1, on which the defect costs least in r²SCAN+rVV10, to within 0.05 eV, at a charge of +1.", "The levels on the other site are only for information, and are from r²SCAN+rVV10's energies in the first supercell, counted from HSE06's valence-band top. On Sb2 it costs 0.19 eV more in mid-gap, and has (+1/−1) at 0.21 eV.", "This Ba has no valence electron left to give once the defect's charge is −1, so at +1 the further holes are on the host's atoms.", "Only the nearest neighbours are listed, so longer bonds may be left out.", "An element's sites are numbered in the order in which the structure lists them.", "Every value leaves out spin–orbit coupling, which in r²SCAN+rVV10 narrows the host's gap by 0.09 eV (8%).", "The host was relaxed with its symmetry kept. On a coarser k-mesh that both codes took, VASP's gap with the supercell's PAW files differs from our DFT code's in HSE06 by −0.030 eV (−2.1%), and in DD-RSH-CAM by −0.054 eV (−4.0%). The conduction-band bottom is set by our DFT code's gap, so depths below it from VASP's cells would change by as much against VASP's own.", "DD-RSH-CAM's share of exact exchange comes from the electronic permittivity in r²SCAN, and wasn't made self-consistent. Fitted to the screening in the random-phase approximation on r²SCAN's bands, its inverse range is 1.19 Å⁻¹.", "The search can still miss a lower structure. In 91 settled defects of a random sample, twelve further random starting structures at each charge that they held lowered the least energy at some Fermi level by over 0.1 eV in 11, in r²SCAN's first supercell. The median of those falls was 0.4 eV (17% of the gap), and the largest 1.9 eV. Counting unstable charges too, 27 of 424 states fell by over 0.1 eV. This record's values include no such further random structures.", "To scale any error here, 0.1 eV is 7.1% of this crystal's gap in HSE06. The tests and other runs of ours that the methods' notes cite mostly used earlier builds of the programs."], "on r²SCAN+rVV10": ["Aligned by the mean electrostatic potential, HSE06's valence-band top lies 0.21 eV below r²SCAN+rVV10's, and its conduction-band bottom 0.12 eV above r²SCAN+rVV10's, whose gap is 1.09 eV with the supercell's settings. Unless it is said below, a deep level stays put while those edges move, so its depth changes by that edge's shift.", "With r²SCAN+rVV10, VASP also relaxed the states that are stable or nearly so in a larger supercell, of 120 atoms whose images lie 16.7 Å apart, and corrected them likewise. That changed their energies by −0.04 eV at +1 and +0.01 eV at −1. In that cell they and the perfect crystal were last relaxed with four k-points in place of one, which by itself changed their energies by up to 0.02 eV. The results include those changes, while the structures are the first cell's. Any other charge takes the change of the nearest one that was repeated. Counting from the valence-band top, the first cell alone gave (+1/−1) at 0.25 eV.", "The level (+1/−1) takes more than one electron at once (negative U), and there the charge 0 lies 0.27 eV higher by a hydrogen-like estimate.", "At a charge of −1, it has 7 Se at 3.15 to 3.40 Å, where Sb had 6 Se at 2.67 to 3.23 Å, and lies 0.5 Å off the site. At a charge of +1, it has 7 Se at 3.13 to 3.24 Å, where Sb had 6 Se at 2.67 to 3.23 Å, and lies 0.7 Å off the site, and one Se atom has moved 0.8 Å off its site, and two Se have formed a bond of 2.41 Å.", "With the Fermi level less than 0.18 eV below the conduction-band bottom its energy is below zero, so it would form until it had pushed the Fermi level back.", "The chemical potentials rest on energies at 0 K in r²SCAN+rVV10, by our DFT code, of the elements, the host and any competing phases, each relaxed within its symmetry and searched for lower magnetic states in small cells. Those phases were picked from lists of known and predicted crystals by earlier calculations and learned potentials' estimates, so one may have been missed. Unmeasured cells that seem to be only the host with a little of the guest weren't counted.", "The potentials depend on a compound of which our lists have no measured structure. If it isn't really so stable, the defect would usually cost less."], "on HSE06": ["Our DFT code then relaxed the perfect cell and two of the defect's structures in HSE06, on the same lattice but without dispersion forces. The perfect cell's atoms moved by up to 0.03 Å, which gained 0.14 eV, and the defect's structures were given the same moves beforehand. The valence-band top and the gap of 1.44 eV are HSE06's by our DFT code for the crystal's own cell, whose atoms were relaxed likewise, but on a k-mesh and with its symmetry kept. That widened the gap by 0.03 eV.", "At each structure's end our DFT code searched for a lower electronic state, with the net spin free. The atoms were held in that search, so it can miss a state that is lower only once they have moved. For the states that count it found none more than 0.03 eV lower.", "With r²SCAN+rVV10, VASP also relaxed the states that are stable or nearly so in a larger supercell, of 120 atoms whose images lie 16.7 Å apart, and corrected them likewise. That changed their energies by −0.04 eV at +1 and +0.01 eV at −1. In that cell they and the perfect crystal were last relaxed with four k-points in place of one, which by itself changed their energies by up to 0.02 eV. HSE06 wasn't run in that cell, and its energies at those charges are given the same changes. Any other charge takes the change of the nearest one that was repeated.", "As the Fermi level rises through the gap, the defect's charge goes from +1 to −1. (+1/−1) lies 0.36 eV above the valence-band top and 1.08 eV below the conduction-band bottom. It takes more than one electron at once (negative U), and there the charge 0 lies 0.36 eV higher by a hydrogen-like estimate.", "Counting from the valence-band top, the study from r²SCAN+rVV10's energies, in HSE06's gap of 1.41 eV on r²SCAN's structure, has (+1/−1) at 0.28 eV.", "At a charge of −1, it has 7 Se at 3.16 to 3.42 Å, where Sb had 6 Se at 2.64 to 3.27 Å, and lies 0.5 Å off the site. At a charge of +1, it has 7 Se at 3.14 to 3.26 Å, where Sb had 6 Se at 2.64 to 3.27 Å, and lies 0.8 Å off the site, and one Se atom has moved 0.9 Å off its site, and two Se have formed a bond of 2.38 Å.", "The defect's own relaxation in HSE06 gained 0.03 eV at +1 and 0.02 eV at −1."], "on DD-RSH-CAM": ["Our DFT code then relaxed the perfect cell and two of the defect's structures in DD-RSH-CAM, on the same lattice but without dispersion forces. The perfect cell's atoms moved by up to 0.03 Å, which gained 0.07 eV, and the defect's structures were given the same moves beforehand. The valence-band top and the gap of 1.37 eV are DD-RSH-CAM's by our DFT code for the crystal's own cell, whose atoms were relaxed likewise, but on a k-mesh and with its symmetry kept. That widened the gap by 0.02 eV. DD-RSH-CAM's share of exact exchange falls from 100% at short range to 7% at long range, which is the inverse of the crystal's electronic permittivity, and is half way between at 0.4 Å.", "At each structure's end our DFT code searched for a lower electronic state, with the net spin free. The atoms were held in that search, so it can miss a state that is lower only once they have moved. For the states that count it found none more than 0.03 eV lower.", "With r²SCAN+rVV10, VASP also relaxed the states that are stable or nearly so in a larger supercell, of 120 atoms whose images lie 16.7 Å apart, and corrected them likewise. That changed their energies by −0.04 eV at +1 and +0.01 eV at −1. In that cell they and the perfect crystal were last relaxed with four k-points in place of one, which by itself changed their energies by up to 0.02 eV. DD-RSH-CAM wasn't run in that cell, and its energies at those charges are given the same changes. Any other charge takes the change of the nearest one that was repeated.", "As the Fermi level rises through the gap, the defect's charge goes from +1 to −1. (+1/−1) lies 0.32 eV above the valence-band top and 1.05 eV below the conduction-band bottom. It takes more than one electron at once (negative U), and there the charge 0 lies 0.32 eV higher by a hydrogen-like estimate.", "Counting from the valence-band top, the study from r²SCAN+rVV10's energies, in HSE06's gap of 1.4 eV, has (+1/−1) at 0.28 eV. That puts (+1/−1) 1.14 eV below HSE06's conduction-band bottom.", "At a charge of −1, it has 7 Se at 3.16 to 3.44 Å, where Sb had 6 Se at 2.65 to 3.26 Å, and lies 0.5 Å off the site. At a charge of +1, it has 7 Se at 3.15 to 3.26 Å, where Sb had 6 Se at 2.65 to 3.26 Å, and lies 0.7 Å off the site, and one Se atom has moved 0.9 Å off its site, and two Se have formed a bond of 2.38 Å.", "The defect's own relaxation in DD-RSH-CAM gained 0.02 eV at +1 and 0.01 eV at −1."]}, "run_times": ["HSE06 single point, with a search for lower states, in our DFT code (60 atoms): 223 s on 8 vCPUs (AMD EPYC).", "HSE06 relaxation, with a search for lower states, in our DFT code, 3 runs (60 atoms): 258 to 919 s each on 8 vCPUs (AMD EPYC, Intel Xeon).", "HSE06 band edges of the host in our DFT code (20 atoms): 21 s on 16 vCPUs (AMD EPYC).", "HSE06 relaxation of the host's own cell in our DFT code (20 atoms): 90 s on 8 vCPUs (AMD EPYC).", "HSE06 band edges of the host in our DFT code (20 atoms): 42 s on 8 vCPUs (Intel Xeon).", "DD-RSH-CAM single point, with a search for lower states, in our DFT code (60 atoms): 271 s on 8 vCPUs (AMD EPYC).", "DD-RSH-CAM relaxation, with a search for lower states, in our DFT code, 3 runs (60 atoms): 269 to 1,061 s each on 8 vCPUs (AMD EPYC, Intel Xeon).", "DD-RSH-CAM band edges of the host in our DFT code (20 atoms): 33 s on 16 vCPUs (AMD EPYC).", "DD-RSH-CAM relaxation of the host's own cell in our DFT code (20 atoms): 147 s on 8 vCPUs (AMD EPYC).", "DD-RSH-CAM band edges of the host in our DFT code (20 atoms): 92 s on 8 vCPUs (AMD EPYC).", "HSE06 single point of a reference in our DFT code, 2 runs (1 to 2 atoms): 9 to 18 s each on 8 vCPUs (AMD EPYC).", "r²SCAN+rVV10 single point, with a search for lower states, in our DFT code, 3 runs (60 atoms): 101 to 104 s each on 8 vCPUs (AMD EPYC, Intel Xeon).", "r²SCAN+rVV10 single point of a reference in our DFT code, 2 runs (1 to 2 atoms): 5 to 10 s each on 8 vCPUs (AMD EPYC, Intel Xeon)."]}